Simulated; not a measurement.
{"formula": "TaMo3Fe8", "space_group": "P3m1", "property": "Bader charges", "method": {"name": "r²SCAN, with Bader's analysis of the density", "program": "our DFT code", "known_error": "In our tests on over 100 crystals, our DFT code's and VASP's mean charges of an element differed by 0.01 e in the median, and by about 0.3 e at most, in perchlorates, where our DFT code's match a calculation with all the electrons."}, "notes": ["Sites are numbered by element in the order of the structure's list, and are given only where an element's atoms differ by 0.05 e or more.", "A Bader charge is not an oxidation state: in a salt it's usually smaller, and in an alloy it also counts how the atoms share the space.", "Our own script averages the atoms' charges, and gives any maximum of the density on a bond between two like atoms of a non-metal or metalloid to those atoms.", "Electrons between the atoms, as in an electride, count as an atom's unless the density has a maximum there.", "The values leave out spin–orbit coupling.", "The remaining notes are on the crystal's structure and ground state.", "r²SCAN puts the magnetic metals Cr, Fe and Co too low in energy beside many of their compounds, so one that has been made can seem unstable, most of all where that element is among its competing phases.", "r²SCAN can give a metal moments that are too large, or that the real one lacks, and can choose the wrong order."], "values": {"mean_charges_e": {"Ta": 0.99, "Mo": 0.25, "Fe": -0.22}, "charges_of_unlike_sites_e": {"Mo1": 0.27, "Mo2": 0.31, "Mo3": 0.16, "Fe1": -0.17, "Fe2": -0.28, "Fe3": -0.23, "Fe4": -0.19}, "mean_basin_volumes_Å3": {"Ta": 14.7, "Mo": 16.0, "Fe": 11.9}}, "structure": {"cell": {"a": 4.819, "c": 7.863}, "sites": [["Ta", "1a", 0, 0, 0], ["Mo", "1a", 0, 0, 0.3836], ["Mo", "1b", "1/3", "2/3", 0.4988], ["Mo", "1b", "1/3", "2/3", 0.8749], ["Fe", "1c", "2/3", "1/3", 0.4386], ["Fe", "1c", "2/3", "1/3", 0.9377], ["Fe", "3d", 0.4972, 0.5028, 0.1899], ["Fe", "3d", 0.8359, 0.1641, 0.6879]], "relaxed_in": "r²SCAN", "starting_structure": "a calculated one from the Alexandria database"}, "ground_state": {"method": "r²SCAN", "program": "our DFT code", "energy_above_hull_meV_per_atom": 119, "magnetic_order": "ferromagnetic"}, "run_times": {"this_property": ["Our DFT code, r²SCAN single point with Bader charges (12 atoms, 800 k-points, spin-polarised): 64 s on 16 vCPUs (AMD EPYC)."]}}